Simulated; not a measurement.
{"formula": "CuZn2InSe4", "space_group": "I-42m", "property": "elastic stiffness", "method": {"name": "r²SCAN, from the stresses under strains of about 1% with the atoms relaxed, at 0 K", "program": "dft", "known_error": "In our tests of r²SCAN on semiconductors and insulators without moments, the bulk modulus was typically 6% from the measured one (167 crystals), and the shear modulus 4%, mostly too high (57)."}, "notes": ["The constants are the independent ones, in Voigt's notation, with x along a and y in the plane of a and b.", "The first three moduli are a polycrystal's, as Hill's means of Reuss's and Voigt's bounds, and they give the sound speeds and the Debye temperature. The hydrostatic bulk modulus is a single crystal's, in the limit of zero pressure. The minimum conductivity is Cahill's estimate of what vibrations alone would carry in the same solid fully disordered, at high temperature, and isn't the crystal's.", "An elastically stable crystal can still have unstable vibrations.", "The remaining notes are on the crystal's structure and ground state.", "r²SCAN puts Cu's and Ag's filled d levels too high, so such a compound's gap is typically 0.6 to 1.1 eV too narrow, and can close."], "structure": {"cell": {"a": 5.734, "c": 11.498}, "sites": [["Cu", "2a", 0, 0, 0], ["Zn", "4d", 0, 0.5, 0.25], ["In", "2b", 0, 0, 0.5], ["Se", "8i", 0.2356, 0.2356, 0.1284]], "relaxed_in": "r²SCAN", "starting_structure": "a calculated one from the Materials Project"}, "values": {"bulk_modulus_GPa": 63.4, "shear_modulus_GPa": 26.6, "young_modulus_GPa": 70.0, "poisson_ratio": 0.32, "elastically_stable": true, "elastic_constants_GPa": {"C11": 84.7, "C12": 52.4, "C13": 52.7, "C33": 85.3, "C44": 37.5, "C66": 36.6}, "density_g_per_cm3": 5.49, "hydrostatic_bulk_modulus_GPa": 63.4, "bulk_modulus_bounds_GPa": [63.4, 63.4], "shear_modulus_bounds_GPa": [24.4, 28.8], "universal_anisotropy_index": 0.89, "bulk_over_shear_modulus": 2.38, "young_moduli_along_x_y_z_GPa": [44.6, 44.6, 44.8], "linear_compressibilities_along_x_y_z_per_TPa": [5.31, 5.31, 5.16], "longitudinal_sound_speed_km_per_s": 4.24, "transverse_sound_speed_km_per_s": 2.2, "mean_sound_speed_km_per_s": 2.46, "debye_temperature_K": 256, "minimum_lattice_thermal_conductivity_W_per_m_K": 0.58}, "measured": ["Measured on CuZn2InSe4 (sphalerite, cation-disordered, F-43m): Debye temperature 259 K (ceramic, calorimetric, heat capacity)."], "ground_state": {"method": "r²SCAN", "program": "dft", "energy_above_hull_meV_per_atom": 5, "magnetic_order": "none"}, "run_times": {"this_property": ["r²SCAN relaxation in a fixed cell for the elastic constants, 4 runs (8 atoms, 245 k-points): from 34 s (5 steps) to 83 s (6 steps) on 16 vCPUs, summing to 3.8 min."]}}